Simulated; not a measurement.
{"material": "amorphous SiO₂", "defect": "interstitial Ti", "method": "These results are calculated by density functional theory, in the hybrid HSE06 unless a key names another functional. The film is modelled by 6 periodic cells, with no surface, which were chosen from 12 for a low energy, a wide gap and few dangling bonds. First the learned potential PET-MAD-S 1.6 quenched them from the melt at about 80 K/ps, with springs to keep hot anions from pairing. r²SCAN then aged each by keeping whichever of over 100 local disturbances lowered it, and r²SCAN+rVV10 relaxed it to zero stress. Plain r²SCAN then relaxed its atoms once more. Each site is a random hollow of a cell. The film only relaxes about the defect, and isn't melted or annealed with it, so an impurity that was there during growth may be bonded otherwise. The search can move the defect by a bond or more, and to another place at each charge. Our plane-wave PAW DFT code relaxed each charge at fixed volume and spin, first in r²SCAN (500 eV) from distorted starts and from the neighbouring charges' structures, and then in HSE06 (450 eV) from the best of those, at the k-point (¼, ¼, ¼), with Γ too for the band edges. Spin–orbit coupling and zero-point motion are left out. Charged cells have Kumagai and Oba's correction, and vertical levels that of Gake et al., both in our own code, with the film's dielectric constants from perturbation theory in r²SCAN, at Γ in one to three of its cells.", "known_error": "In our tests, mostly on vacancies, H and main-group guests in oxides and nitrides, a site's thermodynamic level in HSE06 moved by 0.05 eV in VASP at the same structures (root mean square), by 0.2 in a cell four times as large, and by 0.2 with 60% more starts, which moved a mean of six sites by 0.1. Most hardly moved, and a few by 1 eV or more. Those starts moved HSE06's vertical levels by 0.4 eV, and formation energies in both HSE06 and r²SCAN by 0.2, apart from two sites in Si₃N₄. Where we compared them, HSE06's gaps of such cells lay from about 1.5 eV under measured ones (SiO₂ and AlN) to about 1 over (Nb₂O₅), so whether a level near an edge is in a real film's gap isn't settled.", "check_against_measurements": "In HSE06, eleven vertical levels in amorphous oxides were 0.9 eV from measured absorption, photoemission and detrapping energies (root mean square), which misses our bar of 0.6, though an absorption also has the attraction that these leave out. The error in a change was 1.2 eV, against 2.1 for predicting none. HSE06's thermodynamic levels in two silicate glasses failed against redox potentials in melts: under 80% of pairs were in order, and changes were worse than predicting none. A melt compensates each charge and these cells don't, and the errors follow the defect's charge, by about 1 eV for each unit.", "warnings": ["Some of these results are doubtful; see the notes after them."], "definitions": "A level is the Fermi level at which two relaxed charges are equal in energy, whatever barrier lies between them. A vertical level keeps the atoms of its first charge, and has no attraction between electron and hole. Each method's edges are its own highest filled and lowest empty levels of the same cell with nothing added. They can be tail states, and they and the film's own traps can lie on the miscoordinated atoms that a fast quench leaves. U is the level at which a charge gains an electron less that at which it loses one. It is given only at sites where every carrier is on or beside the defect, and the spin on the Ti changes in both steps with no bond between anions made or broken, so its mean needn't be the difference of the mean levels. A carrier counts as spread if under about half of it lies in a sphere of 15 atoms' volume. So small a cell can't hold a shallow, hydrogen-like state. A state with no unpaired electron is spin-restricted. Each method has its own state of each charge, which is the lowest that it found, except that one with a spread carrier has to be 0.7 eV lower to count, and one with a carrier trapped elsewhere 0.5 eV. Charges that weren't tried can be lower, as the film itself can trap further carriers. A bond is any contact within 0.45 Å of the covalent radii's sum that no third atom bridges at over 80°. Formation energies have the Fermi level at the method's own valence edge, and exchange atoms with ω-Ti. They leave out what the glass itself gained, where undoing the defect shows a gain. If the Ti held all the change, its formal valence would be the charge. An atom's spin or share is that in its Voronoi cell.", "charges_tried": ["+2", "+1", "0"], "charges_left_out_as_too_large_for_the_cell": ["+4", "+3"], "site": "4 of 6", "place_angstrom": [6.39, 11.95, 7.32], "the_host_cells_atoms_by_number_of_bonds_in_r2scan": {"O": {"2": 72}, "Si": {"4": 36}}, "structure_before_relaxing_made_from_the_r2scan_host": {"lattice_angstrom": [[11.41, 0.223, 0.147], [0.223, 12.046, -0.093], [0.147, -0.094, 12.041]], "positions_angstrom": {"O1": [6.45, 6.72, 9.76], "O2": [2.23, 5.91, 9.3], "O3": [4.02, 2.93, 5.45], "O4": [10.4, 8.56, 7.47], "O5": [5.74, 7.65, 3.22], "O6": [7.11, 5.96, 4.76], "O7": [0.32, 7.21, 5.34], "O8": [8.82, 6.35, 10.98], "O9": [1.37, 2.46, 5.57], "O10": [2.19, 7.84, 0.59], "O11": [10.82, 7.59, 9.81], "O12": [8.54, 3.82, 3.38], "O13": [9.56, 9.75, 0.67], "O14": [0.62, 6.13, 2.06], "O15": [2.11, 3.49, 10.1], "O16": [2.99, 0.72, 0.73], "O17": [9.32, 1.79, 11.4], "O18": [7.53, 3.39, 10.34], "O19": [2.1, 5.39, -0.1], "O20": [8.38, 8.29, 9.2], "O21": [4.98, 0.57, 4.84], "O22": [0.73, 9.84, 1.33], "O23": [10.17, 10.09, 9.67], "O24": [11.16, 5.97, 7.54], "O25": [3.62, 11.52, 2.97], "O26": [10.0, 3.88, 6.52], "O27": [7.49, 8.54, 4.92], "O28": [10.43, 8.42, 2.69], "O29": [8.2, 3.86, 0.78], "O30": [3.13, 5.92, 2.19], "O31": [2.86, -0.24, 10.22], "O32": [2.95, 11.1, 7.57], "O33": [11.42, 5.29, 10.76], "O34": [10.65, 7.32, 0.34], "O35": [8.27, 2.16, 5.46], "O36": [7.47, 8.48, 11.68], "O37": [3.11, 10.21, 0.08], "O38": [9.35, 5.94, 2.15], "O39": [6.85, 1.59, 12.06], "O40": [8.44, 2.44, 8.03], "O41": [0.8, 11.22, 8.96], "O42": [5.89, 10.27, 3.75], "O43": [2.76, 7.3, 4.4], "O44": [5.35, 11.64, 11.32], "O45": [9.19, 6.81, 5.99], "O46": [11.1, 11.71, 11.49], "O47": [2.26, 4.69, 4.49], "O48": [6.73, 4.58, 8.16], "O49": [2.59, 4.38, 7.09], "O50": [1.54, 11.88, 5.49], "O51": [7.61, 9.15, 2.22], "O52": [5.39, 0.44, 1.81], "O53": [3.8, 2.08, 2.99], "O54": [6.28, 2.6, 3.87], "O55": [11.81, 1.99, 10.95], "O56": [10.29, 11.2, 2.79], "O57": [11.46, 3.49, 8.66], "O58": [3.84, 10.42, 5.31], "O59": [6.74, 5.4, 2.25], "O60": [1.11, 9.35, 10.81], "O61": [11.14, 1.33, 4.03], "O62": [2.44, 7.03, 6.97], "O63": [10.72, 1.42, 1.46], "O64": [1.68, 9.3, 5.96], "O65": [4.7, 5.42, 4.09], "O66": [1.8, 1.4, 8.53], "O67": [9.22, 4.8, 8.84], "O68": [4.54, 5.96, 8.07], "O69": [8.6, 1.27, 3.06], "O70": [7.46, 11.13, 0.4], "O71": [6.77, 7.05, 7.12], "O72": [10.57, 1.37, 6.57], "Si73": [7.89, 2.45, 3.93], "Si74": [8.23, 4.77, 2.11], "Si75": [3.82, 0.72, 2.11], "Si76": [6.12, 0.23, 0.39], "Si77": [1.97, 6.35, 1.17], "Si78": [8.0, 2.65, 11.69], "Si79": [2.95, 5.78, 7.85], "Si80": [3.76, 11.54, 11.54], "Si81": [0.41, 1.15, 5.37], "Si82": [2.25, 11.88, 8.77], "Si83": [7.95, 3.77, 8.85], "Si84": [1.83, 7.72, 5.65], "Si85": [2.46, 10.69, 6.08], "Si86": [10.61, 7.2, 6.61], "Si87": [1.05, 2.46, 9.49], "Si88": [10.56, 6.99, 1.92], "Si89": [4.66, 11.19, 4.19], "Si90": [10.52, 4.55, 7.9], "Si91": [2.54, 3.59, 5.66], "Si92": [7.95, 9.63, 0.71], "Si93": [9.93, 8.66, 9.0], "Si94": [10.43, 6.55, 10.97], "Si95": [10.15, 0.79, 2.86], "Si96": [11.5, 10.68, 10.33], "Si97": [10.6, 9.87, 1.92], "Si98": [6.05, 6.09, 3.54], "Si99": [10.74, 1.23, 11.89], "Si100": [1.75, 9.32, 0.18], "Si101": [3.17, 5.84, 3.8], "Si102": [6.7, 8.92, 3.54], "Si103": [7.73, 7.46, 10.43], "Si104": [1.66, 4.98, 10.49], "Si105": [4.8, 2.09, 4.31], "Si106": [9.32, 2.41, 6.65], "Si107": [7.63, 7.13, 5.74], "Si108": [6.13, 6.09, 8.27], "Ti109": [6.39, 11.95, 7.32]}}, "gap_in_hse06_ev": 7.47, "gap_in_r2scan_ev": 6.37, "levels": [{"charges": "+2/+1", "above_valence_edge_in_hse06_ev": 4.38, "below_conduction_edge_in_hse06_ev": 3.1, "above_valence_edge_in_r2scan_ev": 3.34}, {"charges": "+1/0", "above_valence_edge_in_hse06_ev": 4.77, "below_conduction_edge_in_hse06_ev": 2.71, "above_valence_edge_in_r2scan_ev": 3.91}], "vertical_levels": [{"from_charge": "+2", "to_charge": "+1", "above_valence_edge_in_hse06_ev": 5.65, "below_conduction_edge_in_hse06_ev": 1.82}, {"from_charge": "+1", "to_charge": "+2", "above_valence_edge_in_hse06_ev": 2.33, "below_conduction_edge_in_hse06_ev": 5.14}, {"from_charge": "+1", "to_charge": "0", "above_valence_edge_in_hse06_ev": 6.88, "below_conduction_edge_in_hse06_ev": 0.59}, {"from_charge": "0", "to_charge": "+1", "above_valence_edge_in_hse06_ev": 3.8, "below_conduction_edge_in_hse06_ev": 3.67}], "u_by_charge_in_hse06_ev": {"+1": 0.39}, "states_in_hse06": [{"charge": "+2", "unpaired_electrons": 2, "carriers": "on or beside the defect", "lowest_of_the_charges_tried_at_fermi_levels": "below 4.38 eV", "formation_energy_in_r2scan_ev": -4.19, "correction_included_in_hse06_ev": 2.03, "bonds_of_the_added_Ti": "O at 2.20, O at 2.24, O at 2.26, O at 2.27, O at 2.29, O at 2.29 Å", "atoms_with_most_spin": [{"atom": "Ti109", "spin": 1.79}], "other_minima": [{"uncorrected_energy_over_this_in_hse06_ev": 0.82, "unpaired_electrons": 2}], "unpaired_electrons_tried_in_either_method": [0, 2], "starts": {"HSE06": 2, "r²SCAN": 14}, "largest_force_ev_per_angstrom": 0.043, "relaxed_positions_of_atoms_that_moved_over_0.15_angstrom": {"O5": [5.69, 7.76, 3.35], "O17": [9.47, 2.06, 11.41], "O21": [4.66, 0.59, 5.03], "O32": [2.99, 11.25, 7.47], "O39": [7.01, 1.51, 12.06], "O42": [5.98, 10.38, 3.9], "O46": [10.97, 11.76, 11.38], "O50": [1.7, 12.01, 5.5], "O54": [6.26, 2.42, 3.92], "O55": [11.96, 1.89, 10.89], "O64": [1.53, 9.32, 5.98], "O66": [1.96, 1.41, 8.5], "Si91": [2.49, 3.76, 5.6], "Ti109": [3.37, 13.24, 6.48]}}, {"charge": "+1", "unpaired_electrons": 3, "carriers": "on or beside the defect", "lowest_of_the_charges_tried_at_fermi_levels": "above 4.38 eV and below 4.77 eV", "formation_energy_in_r2scan_ev": -0.84, "correction_included_in_hse06_ev": 0.63, "bonds_of_the_added_Ti": "O at 2.29, O at 2.34, O at 2.35 Å", "atoms_with_most_spin": [{"atom": "Ti109", "spin": 2.69}], "unpaired_electrons_tried_in_either_method": [1, 3], "starts": {"HSE06": 2, "r²SCAN": 16}, "largest_force_ev_per_angstrom": 0.046, "relaxed_positions_of_atoms_that_moved_over_0.15_angstrom": {"O18": [7.44, 3.25, 10.29], "O21": [5.1, 0.64, 4.99], "O25": [3.71, 11.53, 3.11], "O40": [8.24, 2.37, 7.86], "O42": [6.0, 10.34, 3.91], "O58": [3.93, 10.5, 5.46], "O67": [9.2, 4.62, 8.87], "Si89": [4.75, 11.22, 4.31], "Ti109": [6.85, 13.18, 6.59]}}, {"charge": "0", "unpaired_electrons": 2, "carriers": "on or beside the defect", "lowest_of_the_charges_tried_at_fermi_levels": "above 4.77 eV", "formation_energy_in_r2scan_ev": 3.06, "bonds_of_the_added_Ti": "O at 1.85, O at 2.30, O at 2.42, Si at 2.45, O at 2.48 Å", "atoms_with_most_spin": [{"atom": "Ti109", "spin": 1.82}], "other_minima": [{"uncorrected_energy_over_this_in_hse06_ev": 1.29, "unpaired_electrons": 2}], "unpaired_electrons_tried_in_either_method": [0, 2, 4], "starts": {"HSE06": 2, "r²SCAN": 23}, "largest_force_ev_per_angstrom": 0.016, "relaxed_positions_of_atoms_that_moved_over_0.15_angstrom": {"O2": [2.38, 6.05, 9.52], "O3": [5.61, 2.94, 5.49], "O5": [5.79, 7.5, 3.13], "O7": [0.42, 7.35, 5.45], "O9": [1.17, 2.63, 5.62], "O10": [2.22, 7.76, 0.43], "O12": [8.79, 3.8, 3.23], "O16": [2.98, 0.76, 0.93], "O17": [9.35, 1.67, 11.67], "O18": [7.64, 3.14, 10.26], "O19": [2.17, 5.26, 0.02], "O21": [5.4, 0.46, 4.75], "O22": [0.73, 9.68, 1.23], "O25": [3.61, 11.63, 3.2], "O30": [3.07, 6.11, 2.33], "O31": [2.64, -0.05, 10.44], "O32": [3.09, 11.15, 7.79], "O35": [8.41, 2.1, 5.24], "O38": [9.28, 5.99, 2.01], "O40": [8.36, 2.37, 7.84], "O42": [5.7, 10.07, 3.68], "O43": [2.89, 7.34, 4.63], "O44": [5.23, 11.74, 11.3], "O45": [9.24, 6.83, 5.83], "O47": [2.15, 4.8, 4.57], "O48": [6.6, 4.45, 8.22], "O49": [2.54, 4.57, 7.24], "O50": [1.72, 12.03, 5.73], "O52": [5.36, 0.28, 1.83], "O53": [4.09, 2.1, 3.19], "O54": [6.67, 2.26, 3.26], "O56": [10.55, 11.13, 2.85], "O58": [4.04, 10.6, 5.55], "O59": [6.73, 5.22, 2.3], "O61": [11.44, 1.22, 4.04], "O62": [2.45, 7.26, 7.22], "O63": [11.14, 1.3, 1.43], "O64": [1.83, 9.44, 6.04], "O67": [9.11, 4.74, 8.72], "O69": [9.01, 1.22, 2.87], "O70": [7.33, 11.04, 0.3], "O71": [6.89, 6.92, 7.14], "Si73": [8.21, 2.35, 3.67], "Si75": [3.87, 0.76, 2.29], "Si79": [2.91, 5.94, 8.0], "Si80": [3.66, 11.64, 11.67], "Si83": [7.93, 3.63, 8.77], "Si84": [1.92, 7.86, 5.81], "Si85": [2.63, 10.82, 6.27], "Si95": [10.53, 0.69, 2.82], "Si105": [5.4, 2.0, 4.23], "Ti109": [4.88, 15.79, 6.77]}}], "notes_on_the_results": {"warnings": ["HSE06 often shares a hole between two O in silica, as at five of our six sites of Al there, where spin resonance finds it on one."]}}